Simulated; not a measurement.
{"title": "A matched pair for the selective deposition of Ru: Ru(EtCp)₂, with AcOH as the inhibitor, on oxidised Cu and on SiOCH", "precursor": "Ru(EtCp)₂ [bis(ethylcyclopentadienyl)ruthenium]", "inhibitor": "AcOH [acetic acid]", "co-reactant": "H₂ [hydrogen]", "series": ["Selective deposition: Ru(EtCp)₂ [bis(ethylcyclopentadienyl)ruthenium], after AcOH [acetic acid], on two surfaces. The first is each member in turn, and the second is methylated amorphous SiO₂ (a model of SiOCH), with 2.8 Si–CH₃ and 1.4 OH per nm²", "Selective deposition: Ru(EtCp)₂ [bis(ethylcyclopentadienyl)ruthenium], after each inhibitor, on two surfaces. The first is Cu₂O(100) with 5.6 bridging OH per nm² (a model of copper's native oxide), and the second is methylated amorphous SiO₂ (a model of SiOCH), with 2.8 Si–CH₃ and 1.4 OH per nm²"], "method": "Plane-wave PAW DFT, on periodic slabs. Learned potentials quenched any glass and proposed the poses and paths, and r²SCAN+rVV10 refined the lowest, so it gives the structures, bond lengths and charges. The other functionals' energies are single points on those structures, with hybrids only where the slab has a gap. A lower pose or path may exist, and only a few sorts of first reaction were searched. On a layer those were up to three sorts at what is left of the surface, and one attack on the inhibitor.", "known_errors": "Such calculations failed our test of whether they predict a measured selectivity. A kinetic rule, which we fixed beforehand, turned their energies into a call of growth on one surface, on the other, or with no selectivity. It was right for 22 of 50 published cases (44%), where always saying “no selectivity” is right for 25. Of the 25 selective cases it got 6 and had 3 backwards, and it called 9 of the other 25 selective. Where all the functionals agreed it was right for 19 of 38. On 24 further cases it got 11, as does that same guess. This tests the slabs, the energies and that rule together, and says nothing of any one energy's accuracy. The simpler comparisons of rates that are given here weren't tested themselves, and neither they nor the methods' agreement should be read as a forecast of whether or where a film grows. Each surface is one small, ideal patch, which is taken to stay as it is. A rate is that of the most reactive site that was found, however scarce, so a face with few such sites can seem as reactive as one with many. Steps, grain boundaries, dirt, later reactions, the precursor's decomposition in the gas and the growth of nuclei are left out, so a ratio of first steps' rates isn't a film's selectivity. This method's transition states missed our check against measurements: r²SCAN+rVV10 put 18 of 19, mostly of small molecules on silicon and metals, lower against the gas than experiments do, and was off by 0.38 eV on average (76% of their mean size, or 3.7 decades in a rate at 250 °C), and rev-vdW-DF2 by 0.30 eV (59%). A second check judged r²SCAN+rVV10's mean errors by pass marks that we fixed beforehand. Its measurements are mostly of small molecules, and its desorptions mostly of weakly bound ones, near 200 K. The 55 free-energy barriers to desorption from metals were 22% off, mostly too high, which passes, but is no better than guessing one value for all (rev-vdW-DF2 was 30% off, mostly too low, and misses). Without Au and Ag r²SCAN+rVV10's error is 32%, which would miss. The 31 on bare oxides and graphite were 18% off, which passes (rev-vdW-DF2 was 29% off, and misses). The 20 prefactors of desorption were 1.5 decades off, mostly too high, which only just passes, but is no better than guessing one value for all. The 16 free-energy barriers to a first reaction on metals were 26% off, mostly too low, which misses (rev-vdW-DF2 was 26% off, mostly too low, and misses). The 14 free-energy barriers to a layer's decomposition on metals were 51% off, mostly too high, which misses, and is no better than guessing one value for all (rev-vdW-DF2 was 50% off, and misses). The worst was four times too high, in a perfect layer that left its fragments no free site, and 3 more layers gave no value. The 10 chances that a precursor reacts at a collision were 4.2 decades off, too high in 8, which misses, and is no better than guessing one value for all (rev-vdW-DF2 was 4.0 decades off, too high in 8, and misses). About half of those references are our estimates from the dose that saturates a face, whereas the calculation is for its best site. The 12 chances that H₂ or CH₄ reacts at a collision with a metal were 1.6 decades off, too high in 12, which passes (rev-vdW-DF2 was 1.0 decades off, too high in 10, and passes). The 43 full layers' densities were 27% off, which misses. On metals the outcome was right for 42 of 43 molecules that react on heating, and 18 of 27 that leave whole, which misses. Another 5 of its slowest cases hadn't ended. No rate was checked for a precursor of Mo, Ru or Hf, on a native oxide, or for any precursor on a layer. The SiOCH slab may not be in its lowest form. ", "definitions": "Energies are electronic ones, in eV, with no zero-point term. A binding energy, a top and a reaction energy count from the surface and the molecule apart, and are negative where they lie lower. A reaction's top is its highest saddle, or what stands in for one, and its products may lie higher still. Its barrier is that top above the whole molecule's bound state, as it's given. No barrier was searched between that state and the gas or a path's start, so the desorption barrier is taken as the binding's size. A reaction's values are those of the site where its path was followed, and its product may lie lower at another. A table of the fastest reaction's rates takes each method's own fastest at each temperature. But on a layer each reaction's way in from the gas was followed too, and gives the top where it's the harder step. A layer's loss counts from the intact layer, with any co-reactant apart. It's that of one of the better-held molecules, so a weaker one may go sooner, and the last ones later. A method that has no value for it is given r²SCAN+rVV10's in the fates. Those and the uptakes are a freshly dosed layer's, before any co-reactant. A star marks what is bound to the surface, and ·H a molecule or ligand that has taken up a hydrogen.", "rates": {"about": "Rates are by transition-state theory, from each named method's energies on r²SCAN+rVV10's structures, with a value for each temperature. The spread is the range of the methods' logarithms. rev-vdW-DF2 and optB88-vdW are close kin, so their agreement shows little. Gases are ideal, with their translation, rigid rotation, symmetry number and spin. Calculated vibrations are r²SCAN+rVV10's harmonic ones, of the whole molecule and of the surface's light atoms that it engages. A small imaginary one counts as real, and any under 50 cm⁻¹ is raised to that. Estimated vibrations come from a rule of ours, which turns a gas's rigid motions into soft vibrations and is fitted to calculated ones, so their prefactors are only typical ones. On 919 calculated states, most of them outside that fit, it misses the free energy's thermal part by 12% on average (about 13-fold in a rate at 280 °C), and by far more with bulky ligands, so it's shifted to match a like calculated state where there is one. For a bulky precursor that is bonded or reacting on an insulator's layer, that shift instead comes from fits of ours to how tightly its structure is held, made on about 4,000 calculated states. With each face left out in turn, they miss those states' thermal part by 5% on average (about threefold in a rate at 250 °C). They're less sure in the most crowded states, and at a top that is no saddle. Every site is taken to cover 0.2 nm², to match the calculated one, to ignore its neighbours and to trap each molecule that strikes it while it's empty. Desorption follows from that by detailed balance. “At once” marks a constant over kT/h, about 10¹³ s⁻¹, where this theory fails and no spread is given. A reaction's rate is how fast an unreacted site is converted for good, if that were its only reaction. A product can fall back until its by-product leaves, or until a further step uses it up, which is assumed to take a second. Only the time that a site spends unreacted is counted, so a rate can exceed that step's. A layer's group that leaves as a molecule counts as lost only once it's in the gas. The rate includes the wait for a molecule, so it can't exceed the collisions, and methods that all reach that limit may still differ on the barrier. Tunnelling, other conformers and a weakly bound molecule's free gliding are left out, so the spread isn't the whole error. These are single steps on an ideal face, and not rates of growth.", "celsius": [150, 250, 350], "pressures_Pa": {"precursor": 10, "inhibitor": 100, "co-reactant": 100}}, "surfaces": {"oxidised Cu": {"is": "Cu₂O(100) with 5.6 bridging OH per nm² (a model of copper's native oxide)", "note": "A real native oxide is disordered, can have Cu(II) at its top, and has the metal beneath it. This slab has none of those, and no Cu that lacks a bond.", "slab's_band_edges_from_the_vacuum_eV": {"r²SCAN+rVV10": {"highest_filled": -4.16, "lowest_empty": -3.0}, "HSE06-D3(BJ)": {"highest_filled": -4.9, "lowest_empty": -2.51}}}, "SiOCH": {"is": "methylated amorphous SiO₂ (a model of SiOCH), with 2.8 Si–CH₃ and 1.4 OH per nm²", "note": "This is one patch of 1.5 nm² of one glass, whose sites differ from each other and from other patches'. It has strained small rings, and hollows about 5 Å deep. Its methyls are all on top, where a real low-k film also has them inside, and often pores.", "slab's_band_edges_from_the_vacuum_eV": {"r²SCAN+rVV10": {"highest_filled": -7.73, "lowest_empty": -1.43}, "HSE06-D3(BJ)": {"highest_filled": -8.57, "lowest_empty": -1.24}}}}, "precursor_on_the_clean_surfaces": {"oxidised Cu": {"cell": "1.43 nm², 120 atoms before the gas, 1×1 k-points and 540 eV", "whole_molecule": {"held_by": "no bond or hydrogen bond, going by distances", "shortest_distances_Å": {"its H to the face's Cu": 2.47}, "bader_charge_of_the_bound_molecule_e": 0.0, "binding_energy_eV": {"r²SCAN+rVV10": -1.11, "rev-vdW-DF2": -0.87, "optB88-vdW": -1.17, "HSE06-D3(BJ)": -1.25, "spread": "0.38 eV (34%)"}, "vibrations": "calculated", "desorption": {"log10_prefactor_per_second_at_250_C": 17.7, "log10_rate_constant_per_second": {"r²SCAN+rVV10": [5.6, 8.0, 9.5], "rev-vdW-DF2": [8.5, 10.3, 11.5], "optB88-vdW": [5.0, 7.4, 9.1], "HSE06-D3(BJ)": [4.0, 6.6, 8.4], "spread": [4.5, 3.7, 3.1]}}}, "fastest_reaction_by_r²SCAN+rVV10_at_250_C": {"equation": "Ru(EtCp)₂ → C₁₄H₁₇Ru* + H*, by C–H scission, and then H₂O leaves to the gas, taking the face's OH with it", "doubts": ["Some of these results are doubtful; see the notes after them."], "sort": "scission of one of its C–H bonds", "lengths_at_its_top_Å": {"C–H, parting": 1.35, "H–O, forming": 1.3, "C–Cu, forming": 1.96}, "barrier_eV": {"r²SCAN+rVV10": 1.62, "rev-vdW-DF2": 1.57, "optB88-vdW": 1.66, "HSE06-D3(BJ)": 1.69, "spread": "0.12 eV (7%)"}, "reaction_energy_with_the_by_product_in_the_gas_eV": {"r²SCAN+rVV10": -0.49, "rev-vdW-DF2": -0.3, "optB88-vdW": -0.46, "HSE06-D3(BJ)": -0.64, "spread": "0.34 eV (69%)"}, "desorption_barrier_of_the_by_product_eV": {"r²SCAN+rVV10": 0.57, "rev-vdW-DF2": 0.44, "optB88-vdW": 0.49, "HSE06-D3(BJ)": 0.45, "spread": "0.13 eV (23%)"}, "vibrations": "calculated", "log10_prefactor_per_second_at_250_C": 13.5, "notes_on_the_results": {"doubts": ["Its by-product was taken away and the rest relaxed. A short scan of any bond that held it met nothing harder than the reaction itself, but no saddle was searched for, so the rate is an upper limit.", "Its reaction energy is that of a lower form of the product, to which no way was calculated."]}}, "log10_rate_of_the_fastest_reaction_per_site_per_second": {"r²SCAN+rVV10": [-5.7, -4.7, -4.0], "rev-vdW-DF2": [-8.0, -6.5, -5.5], "optB88-vdW": [-5.5, -4.5, -3.8], "HSE06-D3(BJ)": [-5.3, -4.0, -3.4], "spread": [2.7, 2.5, 2.1]}, "other_reactions": [{"equation": "O–H* + Ru(EtCp)₂ → O–Ru(EtCp)* + EtCpH", "r²SCAN+rVV10": {"reaction_energy_with_the_by_product_in_the_gas_eV": 1.41, "the_same_with_the_product_settled_to_a_lower_form_which_the_rates_do_not_use_eV": 1.22}}, {"equation": "Ru(EtCp)₂ → Ru(EtCp)* + EtCp*", "doubts": ["Some of these results are doubtful; see the notes after them."], "notes_on_the_results": {"doubts": ["At 250 °C its product mostly falls back.", "Its saddle is very loose, or another motion's."]}}]}, "SiOCH": {"cell": "1.45 nm², 109 atoms before the gas, 1×1 k-points and 540 eV", "whole_molecule": {"held_by": "no bond or hydrogen bond, going by distances", "shortest_distances_Å": {"its C to the face's H": 2.1}, "bader_charge_of_the_bound_molecule_e": 0.03, "binding_energy_eV": {"r²SCAN+rVV10": -0.84, "rev-vdW-DF2": -0.77, "optB88-vdW": -1.1, "HSE06-D3(BJ)": -0.97, "ωB97M-V": -0.9, "spread": "0.33 eV (39%)"}, "vibrations": "calculated", "desorption": {"log10_prefactor_per_second_at_250_C": 17.3, "log10_rate_constant_per_second": {"r²SCAN+rVV10": [8.6, 10.3, 11.4], "rev-vdW-DF2": [9.3, 10.9, 11.9], "optB88-vdW": [5.5, 7.8, 9.3], "HSE06-D3(BJ)": [7.0, 9.0, 10.3], "ωB97M-V": [7.8, 9.6, 10.8], "spread": [3.8, 3.1, 2.6]}}}, "fastest_reaction_by_r²SCAN+rVV10_at_250_C": {"equation": "O–H* + Ru(EtCp)₂ → O–Ru(EtCp)* + EtCpH", "doubts": ["Some of these results are doubtful; see the notes after them."], "sort": "exchange of its EtCp with the face's O–H", "lengths_at_its_top_Å": {"O–H, parting": 1.24, "H–C, forming": 1.35, "Ru–O, forming": 2.17}, "barrier_eV": {"r²SCAN+rVV10": 2.02, "rev-vdW-DF2": 1.98, "optB88-vdW": 1.91, "HSE06-D3(BJ)": 2.21, "ωB97M-V": 2.35, "spread": "0.44 eV (22%)"}, "top_eV": {"r²SCAN+rVV10": 1.18, "rev-vdW-DF2": 1.2, "optB88-vdW": 0.81, "HSE06-D3(BJ)": 1.24, "ωB97M-V": 1.44, "spread": "0.63 eV (53%)"}, "reaction_energy_with_the_by_product_in_the_gas_eV": {"r²SCAN+rVV10": 1.98, "rev-vdW-DF2": 1.89, "optB88-vdW": 1.57, "HSE06-D3(BJ)": 1.96, "ωB97M-V": 2.02, "spread": "0.45 eV (23%)"}, "desorption_barrier_of_the_by_product_eV": {"r²SCAN+rVV10": 1.73, "rev-vdW-DF2": 1.62, "optB88-vdW": 1.71, "HSE06-D3(BJ)": 1.57, "ωB97M-V": 1.57, "spread": "0.16 eV (9%)"}, "vibrations": "calculated", "log10_prefactor_per_second_at_250_C": 12.2, "notes_on_the_results": {"doubts": ["A stretch of its way has no located saddle, and a higher one may lie there."]}}, "log10_rate_of_the_fastest_reaction_per_site_per_second": {"r²SCAN+rVV10": [-18.6, -14.5, -11.5], "rev-vdW-DF2": [-17.8, -13.6, -10.9], "optB88-vdW": [-13.9, -10.6, -8.3], "HSE06-D3(BJ)": [-18.7, -14.3, -11.4], "ωB97M-V": [-19.5, -15.1, -12.5], "spread": [5.6, 4.5, 4.2]}}}, "inhibitor_on_the_clean_surfaces": {"SiOCH": {"cell": "1.45 nm², 109 atoms before the gas, 1×1 k-points and 540 eV", "doubts": ["Some of these results are doubtful; see the notes after them."], "whole_molecule": {"held_by": "1 hydrogen bond between its O and the face's H and 1 hydrogen bond between its H and the face's O", "shortest_distances_Å": {"its O to the face's H": 1.76, "its H to the face's O": 1.98}, "bader_charge_of_the_bound_molecule_e": 0.01, "binding_energy_eV": {"r²SCAN+rVV10": -0.85, "rev-vdW-DF2": -0.79, "optB88-vdW": -0.95, "HSE06-D3(BJ)": -0.86, "ωB97M-V": -0.85, "spread": "0.16 eV (19%)"}, "vibrations": "calculated", "desorption": {"log10_prefactor_per_second_at_250_C": 17.1, "log10_rate_constant_per_second": {"r²SCAN+rVV10": [8.2, 9.9, 11.1], "rev-vdW-DF2": [8.9, 10.5, 11.5], "optB88-vdW": [7.0, 8.9, 10.2], "HSE06-D3(BJ)": [8.1, 9.9, 11.0], "ωB97M-V": [8.2, 9.9, 11.1], "spread": [1.9, 1.6, 1.3]}}}, "fastest_reaction_by_r²SCAN+rVV10_at_250_C": {"equation": "OH* + AcOH → OAc* + H₂O", "sort": "condensation of its O–H with the face's O–H group", "lengths_at_its_top_Å": {"O–H, parting": 1.18, "Si–O, parting": 1.8, "H–O, forming": 1.21, "Si–O, forming": 1.83}, "barrier_eV": {"r²SCAN+rVV10": 0.83, "rev-vdW-DF2": 0.84, "optB88-vdW": 0.92, "HSE06-D3(BJ)": 0.91, "ωB97M-V": 0.94, "spread": "0.11 eV (13%)"}, "reaction_energy_with_the_by_product_in_the_gas_eV": {"r²SCAN+rVV10": 0.08, "rev-vdW-DF2": 0.09, "optB88-vdW": 0.02, "HSE06-D3(BJ)": 0.06, "ωB97M-V": 0.04, "spread": "0.07 eV"}, "vibrations": "calculated", "log10_prefactor_per_second_at_250_C": 11.6}, "log10_rate_of_the_fastest_reaction_per_site_per_second": {"r²SCAN+rVV10": [0.1, 0.1, 0.0], "rev-vdW-DF2": [-0.7, -0.6, -0.5], "optB88-vdW": [0.3, 0.2, 0.2], "HSE06-D3(BJ)": [-0.7, -0.6, -0.5], "ωB97M-V": [-1.2, -1.0, -0.9], "spread": [1.5, 1.2, 1.1]}, "other_reactions": [{"equation": "AcOH → OAc* + H*, by O–H scission, opening one of the face's Si–O bonds", "notes_on_the_results": {"doubts": ["At 250 °C its product mostly falls back."]}}], "notes_on_the_results": {"doubts": ["The search for poses also met a reacted state (AcOH → C₂H₄O₂(CH₃)*, with what it took from the face in brackets) at about -1.0 eV in r²SCAN+rVV10, below the bound molecule and every product on the surface that is given. No path to it is given, so the molecule may be held more firmly than these values and rates suggest."]}}}, "inhibitor_layers": {"oxidised Cu": {"form": "a layer of C₂H₃O₂ from AcOH, held by O–Cu bonds, in place of some of the face's OH (AcOH + OH* → C₂H₃O₂* + H₂O)", "molecules_in_the_cell": 8, "molecules_per_nm2": 5.6, "height_Å": 3.1, "bonds_to_the_face": {"O–Cu": {"for_each_molecule": 2.0, "mean_Å": 1.87}}, "share_of_the_face_hidden_from_above": 0.91, "widest_opening_from_above_Å": 0.9, "widest_opening_with_one_missing_Å": 2.9, "energy_of_adding_the_first_eV": {"r²SCAN+rVV10": -0.24, "rev-vdW-DF2": -0.17, "optB88-vdW": -0.24, "HSE06-D3(BJ)": -0.31, "spread": "0.14 eV (58%)"}, "loss_by_H₂": {"equation": "C₂H₃O₂* + H₂ → AcOH + H*", "doubts": ["Some of these results are doubtful; see the notes after them."], "reaction_energy_with_the_by_product_in_the_gas_eV": {"r²SCAN+rVV10": 0.54, "rev-vdW-DF2": 0.42, "optB88-vdW": 0.66, "HSE06-D3(BJ)": 0.44, "spread": "0.24 eV (44%)"}, "vibrations": "calculated", "log10_rate_per_molecule_per_second": {"r²SCAN+rVV10": [-5.4, -3.7, -2.6], "rev-vdW-DF2": [-6.9, -4.9, -3.6], "optB88-vdW": [-7.4, -5.3, -3.9], "HSE06-D3(BJ)": [-6.0, -4.2, -3.0], "spread": [2.0, 1.6, 1.3]}, "notes_on_the_results": {"doubts": ["Another proposed path, which might be lower, came to nothing in DFT."]}}}, "SiOCH": {"form": "a layer of C₂H₃O₂ from AcOH, held by O–Si bonds, in place of some of the face's OH (AcOH + OH* → C₂H₃O₂* + H₂O)", "doubts": ["Some of these results are doubtful; see the notes after them."], "molecules_in_the_cell": 1, "molecules_per_nm2": 0.7, "height_Å": 2.2, "bonds_to_the_face": {"O–Si": {"for_each_molecule": 1.0, "mean_Å": 1.66}}, "share_of_the_face_hidden_from_above": 0.12, "widest_opening_from_above_Å": 12.2, "face's_protons_left_in_the_cell": {"O–H": 1}, "energy_of_adding_the_first_eV": {"r²SCAN+rVV10": 0.01, "rev-vdW-DF2": 0.06, "optB88-vdW": -0.03, "HSE06-D3(BJ)": 0.01, "ωB97M-V": -0.04, "spread": "0.10 eV"}, "loss_by_H₂": {"equation": "C₂H₃O₂* + H₂ → AcOH + H*", "top_eV": {"r²SCAN+rVV10": 1.41, "rev-vdW-DF2": 1.36, "optB88-vdW": 1.42, "HSE06-D3(BJ)": 1.37, "ωB97M-V": 1.59, "spread": "0.23 eV (16%)"}, "reaction_energy_with_the_by_product_in_the_gas_eV": {"r²SCAN+rVV10": 1.08, "rev-vdW-DF2": 0.92, "optB88-vdW": 1.07, "HSE06-D3(BJ)": 0.93, "ωB97M-V": 1.06, "spread": "0.16 eV (15%)"}, "vibrations": "calculated", "log10_rate_per_molecule_per_second": {"r²SCAN+rVV10": [-14.5, -11.2, -8.9], "rev-vdW-DF2": [-13.9, -10.6, -8.4], "optB88-vdW": [-14.7, -11.3, -8.9], "HSE06-D3(BJ)": [-14.0, -10.7, -8.5], "ωB97M-V": [-16.7, -12.9, -10.3], "spread": [2.8, 2.3, 1.9]}}, "notes_on_the_results": {"doubts": ["The layer that we call full hides 12% of the face, not counting the face's own groups, and has an opening 12.2 Å wide. Molecules in another form might fill that."]}}}, "precursor_on_a_full_layer": {"oxidised Cu": {"cell": "1.43 nm², with 160 atoms in the slab and its layer, 1×1 k-points and a cutoff of 540 eV", "not_searched": ["The clean face's reaction Ru(EtCp)₂ → Ru(EtCp)* + EtCp* wasn't searched here.", "The clean face's reaction O–H* + Ru(EtCp)₂ → O–Ru(EtCp)* + EtCpH wasn't searched here."], "whole_molecule": {"held_by": "no bond or hydrogen bond, going by distances", "shortest_distances_Å": {"its H to an inhibitor's O": 2.4}, "height_of_its_Ru_above_the_undisturbed_layer's_highest_heavy_atom_Å": 3.0, "bader_charge_of_the_bound_molecule_e": 0.01, "binding_energy_eV": {"r²SCAN+rVV10": -0.64, "rev-vdW-DF2": -0.55, "optB88-vdW": -0.81, "HSE06-D3(BJ)": -0.65, "spread": "0.26 eV (41%)"}, "vibrations": "estimated", "desorption": {"log10_rate_constant_per_second": {"r²SCAN+rVV10": [11.9, "at once", "at once"], "rev-vdW-DF2": ["at once", "at once", "at once"], "optB88-vdW": [10.0, 11.6, 12.6], "HSE06-D3(BJ)": [11.8, "at once", "at once"]}}}, "fastest_reaction_by_r²SCAN+rVV10_at_250_C": {"equation": "Ru(EtCp)₂ → C₁₄H₁₇Ru* + H*, by C–H scission", "doubts": ["Its way in between the inhibitors wasn't followed all the way from the gas, and may have a higher point.", "Some of these results are doubtful; see the notes after them."], "sort": "scission of one of its C–H bonds", "lengths_at_its_top_Å": {"C–H, parting": 1.51, "H–O, forming": 1.17, "C–Cu, forming": 2.11}, "barrier_eV": {"r²SCAN+rVV10": 2.75, "rev-vdW-DF2": 3.11, "optB88-vdW": 3.12, "HSE06-D3(BJ)": 3.8, "spread": "1.05 eV (38%)"}, "vibrations": "estimated", "log10_prefactor_per_second_at_250_C": 12.1, "notes_on_the_results": {"doubts": ["By r²SCAN+rVV10 at 250 °C its product mostly falls back, so its rate rests on the assumed further step, and would be higher if that is quicker.", "Other bonds changed too, or an inhibitor was pushed up, and the energies include that."]}}, "log10_rate_of_the_fastest_reaction_per_site_per_second": {"r²SCAN+rVV10": [-30.6, -27.6, -25.5], "rev-vdW-DF2": [-36.8, -32.6, -29.7], "optB88-vdW": [-33.5, -30.0, -27.5], "HSE06-D3(BJ)": [-45.3, -39.5, -35.5], "spread": [14.7, 11.9, 10.0]}, "other_reactions": [{"equation": "[C₂H₃O₂]* + Ru(EtCp)₂ → EtCp* + [C₂H₃O₂]Ru(EtCp)*, where the inhibitor's group is in square brackets", "doubts": ["Its way in between the inhibitors wasn't followed all the way from the gas, and may have a higher point.", "Some of these results are doubtful; see the notes after them."], "notes_on_the_results": {"doubts": ["It rises to its products, with no saddle.", "At 250 °C its product mostly falls back.", "The search drew one of the face's own Cu atoms 2.0 Å up, and the energies include that. No barrier to that was calculated.", "The search drew one of the face's own Cu atoms 2.3 Å up in the products, and the energies include that. No barrier to that was calculated.", "Other bonds changed too, or an inhibitor was pushed up, and the energies include that."]}}]}, "SiOCH": {"cell": "1.45 nm², with 114 atoms in the slab and its layer, 1×1 k-points and a cutoff of 540 eV", "whole_molecule": {"held_by": "no bond or hydrogen bond, going by distances", "shortest_distances_Å": {"its H to the face's O": 2.48}, "height_of_its_Ru_above_the_undisturbed_layer's_highest_heavy_atom_Å": 1.3, "bader_charge_of_the_bound_molecule_e": 0.02, "binding_energy_eV": {"r²SCAN+rVV10": -0.69, "rev-vdW-DF2": -0.62, "optB88-vdW": -0.95, "HSE06-D3(BJ)": -0.8, "ωB97M-V": -0.79, "spread": "0.33 eV (48%)"}, "vibrations": "estimated", "desorption": {"log10_prefactor_per_second_at_250_C": 18.2, "log10_rate_constant_per_second": {"r²SCAN+rVV10": [11.4, 12.7, "at once"], "rev-vdW-DF2": [12.2, "at once", "at once"], "optB88-vdW": [8.3, 10.2, 11.5], "HSE06-D3(BJ)": [10.0, 11.6, 12.7], "ωB97M-V": [10.2, 11.7, 12.8], "spread": [3.9, null, null]}}}, "fastest_reaction_by_r²SCAN+rVV10_at_250_C": {"equation": "O–H* + Ru(EtCp)₂ → O–Ru(EtCp)* + EtCpH", "sort": "exchange of its EtCp with the face's O–H", "lengths_at_its_top_Å": {"O–H, parting": 1.24, "H–C, forming": 1.36, "Ru–O, forming": 2.15}, "barrier_eV": {"r²SCAN+rVV10": 2.41, "rev-vdW-DF2": 2.36, "optB88-vdW": 2.24, "HSE06-D3(BJ)": 2.63, "ωB97M-V": 2.75, "spread": "0.51 eV (21%)"}, "top_eV": {"r²SCAN+rVV10": 1.72, "rev-vdW-DF2": 1.74, "optB88-vdW": 1.29, "HSE06-D3(BJ)": 1.83, "ωB97M-V": 1.96, "spread": "0.67 eV (39%)"}, "reaction_energy_with_the_by_product_in_the_gas_eV": {"r²SCAN+rVV10": 2.5, "rev-vdW-DF2": 2.48, "optB88-vdW": 2.11, "HSE06-D3(BJ)": 2.48, "ωB97M-V": 2.49, "spread": "0.39 eV (16%)"}, "desorption_barrier_of_the_by_product_eV": {"r²SCAN+rVV10": 1.55, "rev-vdW-DF2": 1.48, "optB88-vdW": 1.63, "HSE06-D3(BJ)": 1.36, "ωB97M-V": 1.36, "spread": "0.27 eV (17%)"}, "vibrations": "estimated", "log10_prefactor_per_second_at_250_C": 13.0}, "log10_rate_of_the_fastest_reaction_per_site_per_second": {"r²SCAN+rVV10": [-25.5, -19.9, -16.1], "rev-vdW-DF2": [-25.3, -19.7, -16.0], "optB88-vdW": [-20.8, -16.1, -13.0], "HSE06-D3(BJ)": [-25.3, -19.7, -16.2], "ωB97M-V": [-25.5, -20.2, -16.9], "spread": [4.7, 4.1, 3.9]}}}, "precursor_on_a_layer_with_one_molecule_missing": {"SiOCH": "The cell holds one molecule, so this is the clean surface."}, "comparison": {"about": "These are calculated steps on ideal slabs, and no forecast of whether or where a film grows, even where the methods agree. A rule that we built on such steps called 22 of 50 published cases of selective deposition rightly (44%), where always saying “no selectivity” gets 25. What follows comes from the same states as the rates above. The precursor's uptake is how often an empty site gains it for at least a second. Where the bound molecule stays that long, every collision is assumed to count, less any that a calculated saddle before that state turns back. Otherwise it's the collisions times the chance of its likeliest reaction that leaves its central atom there. It has a range where a product can fall back or carry that atom off, or where the whole molecule, if it ignored its neighbours, would fill most sites but leaves within a second, as the further step that uses that state up takes a second or no time. Where r²SCAN+rVV10 has a by-product leave within that second, its calculated exit is the further step, and gives no range. By our own criterion the inhibitor stays where a lone molecule takes the layer's form within 100 s at 100 Pa, and then can't return to the gas within a second. A form that loses an H to a metal, or an acidic one to a bare metallic nitride's N or a metal's adsorbed O (whose hop to the metal is assumed), stays instead unless it's over 0.2 eV uphill in free energy, with that H adsorbed or gone as H₂ at 0.1 Pa, and always where we lack the H's energy. The layer is then taken to be complete, unless heat removes one of its molecules, or takes one over the top of a scission on a metal (other than a β hydrogen's), within a second, which may only thin it, and the precursor then has no rate. Nor has it where a form that wouldn't last crosses such a top, or loses one of two fragments other than H, sooner than it returns to the gas. Otherwise, where no form stays the surface is taken to be clean, though a few molecules may still break there, and where only another form does, whose layer wasn't calculated, the precursor has no rate. A layer is full by our own cut-off on what a further molecule gains, and a missing molecule's site is as it was before the inhibitor came. Further bonds, cross-links and reactions of a molecule's leftover ligands are left out, and only a few sorts of loss were searched. A form that has given off a by-product is assumed not to return, though on a hydroxylated oxide it might, by taking a neighbouring OH's proton.", "the_inhibitor's_fate": {"oxidised Cu": {"note": "These leave out its decomposition, which has no calculated rate.", "r²SCAN+rVV10": ["stays", "stays", "stays"], "rev-vdW-DF2": ["stays", "stays", "stays"], "optB88-vdW": ["stays", "stays", "stays"], "HSE06-D3(BJ)": ["stays", "stays", "stays"]}, "SiOCH": {"note": "These leave out its decomposition, which has no calculated rate.", "r²SCAN+rVV10": ["stays", "stays", "stays"], "rev-vdW-DF2": ["stays", "stays", "stays"], "optB88-vdW": ["stays", "stays", "stays"], "HSE06-D3(BJ)": ["stays", "stays", "stays"], "ωB97M-V": ["stays", "stays", "stays"]}}, "log10_of_the_precursor's_uptake_on_oxidised Cu_over_that_on_SiOCH": {"without the inhibitor": {"r²SCAN+rVV10": ["9.0 to 12.9", 9.8, 7.6], "rev-vdW-DF2": ["6.9 to 9.8", 7.1, 5.4], "optB88-vdW": ["4.8 to 8.5", 6.1, 4.5], "HSE06-D3(BJ)": ["10.4 to 22.8", 10.2, 8.0], "spread": [14.3, 4.1, 3.5]}}, "at_250_C": {"the inhibitor": "By r²SCAN+rVV10, on oxidised Cu the inhibitor stays, and on SiOCH it stays. On oxidised Cu no rate is given for the layer's loss by heat. On SiOCH the layer that we call full hides only 12% of the face, not counting any groups of the face's own. On SiOCH no rate is given for the layer's loss by heat.", "without the inhibitor": "By r²SCAN+rVV10, on oxidised Cu the precursor is taken up by reacting (Ru(EtCp)₂ → C₁₄H₁₇Ru* + H*, by C–H scission, and then H₂O leaves to the gas, taking the face's OH with it), at about 10^-5 s⁻¹. On oxidised Cu part of that reaction's way has no calculated top, so the rate may be too high. On SiOCH the precursor is taken up by reacting (O–H* + Ru(EtCp)₂ → O–Ru(EtCp)* + EtCpH), at under 10^-10 s⁻¹. On SiOCH part of that reaction's way has no calculated top, so the rate may be too high. Its calculated uptake is at least tenfold faster on oxidised Cu by all 4 methods. It's under 10^-4 s⁻¹ on both by all 4 methods."}}, "run_times": {"about": "Measured hours of all the calculations that this pair draws on, most of which other records share. A card is a GPU.", "programs": ["dft", "dft", "PET-MAD-S 1.6.0", "simple-dftd3 1.7"], "r²SCAN+rVV10": {"core_hours": 900.53, "card_hours": 0.04}, "rev-vdW-DF2": {"core_hours": 43.45}, "optB88-vdW": {"core_hours": 39.96}, "HSE06-D3(BJ)": {"core_hours": 76.31, "card_hours": 0.48}, "ωB97M-V": {"core_hours": 6.27, "card_hours": 0.33}, "searches, and other runs": {"core_hours": 517.34, "card_hours": 0.37}}}